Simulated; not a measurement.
{"formula": "Ba4GaSbO8", "space_group": "Cmmm", "property": "pair of antisites", "of": {"defect": "Ga and Sb on each other's sites", "charge": 0}, "method": {"name": "r²SCAN supercell, relaxed in a fixed cell", "program": "dft", "known_error": "It wasn't checked against measurement; in our tests larger cells changed it by up to 0.52 eV, and may change it by more where the two atoms aren't neighbours or leave their sites."}, "notes": ["Two nearby atoms of unlike elements, from among Ba, Ga and Sb, were exchanged in a supercell of 84 atoms that repeats every 11.6 Å, and all atoms were relaxed in the fixed cell.", "Only the neutral defect was calculated, though in a crystal with a gap a charged one may cost less.", "An element's sites are numbered in the order in which the structure lists them.", "The values leave out spin–orbit coupling.", "The remaining notes are on the crystal's structure and ground state.", "The gap in r²SCAN is typically 20 to 30% too narrow, by our tests."], "structure": {"cell": {"a": 5.8, "b": 13.136, "c": 5.794}, "sites": [["Ba", "4i", 0, 0.3535, 0], ["Ba", "4j", 0, 0.1435, 0.5], ["Ga", "2a", 0, 0, 0], ["Sb", "2c", 0.5, 0, 0.5], ["O", "4i", 0, 0.1468, 0], ["O", "4j", 0, 0.347, 0.5], ["O", "8o", 0.2566, 0, 0.2563]], "relaxed_in": "r²SCAN", "starting_structure": "a calculated one, made by putting other elements into a structure from the Materials Project or the Crystallography Open Database and relaxing it with the learned potential PET-OMat"}, "values": {"energy_to_exchange_two_nearby_atoms_eV": 0.52}, "ground_state": {"method": "r²SCAN", "program": "dft", "energy_above_hull_meV_per_atom": 0, "magnetic_order": "none"}, "notes_on_the_results": {"notes": ["The cheapest pair is Ga–Sb (4.10 Å), whose exchange takes 0.52 eV.", "The mean distance to the atoms that were nearest to each site goes from 2.04 to 2.00 Å with Sb on Ga's site (6 O) and from 2.00 to 2.05 Å with Ga on Sb's site (6 O, which end at 1.98 to 2.25 Å).", "The crystal's gap in r²SCAN is 3.37 eV, and the swap leaves no level deep in it, and no free electrons or holes.", "A learned potential (PET-OMat) gave DFT its first guess, and found no other low minimum by pushing the atoms around this pair, leaving aside any in which it goes back. Further pairs were relaxed only with that potential, which puts Ba2–Ga (3.46 Å), Ba1–Ga (3.48 Å), Ba2–Sb (3.46 Å) and Ba1–Sb (3.48 Å) higher, though it can misrank them."]}, "run_times": {"this_property": ["The learned potential PET-OMat, relaxations of a supercell with an antisite pair (84 atoms, 5 defect positions): 73 s on 16 vCPUs (AMD EPYC).", "r²SCAN relaxation in a fixed cell, 2 runs (84 atoms, 8 k-points, 6 steps): 55 s each on 16 vCPUs (AMD EPYC).", "r²SCAN single point, 3 runs (84 atoms): from 33 s (16 k-points) to 89 s (8 k-points, spin-polarised) on 16 vCPUs (AMD EPYC), summing to 2.9 min.", "r²SCAN single point, 2 runs (14 atoms): 9 s (48 k-points) and 12 s (96 k-points) on 4 vCPUs (AMD EPYC).", "Together these used 97 vCPU-minutes.", "Its runs, timed or not, include those on the perfect crystal."]}}